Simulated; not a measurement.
{"formula": "LiCeSn", "space_group": "P6_3mc", "property": "relaxed structure and formation energy", "method": {"name": "r²SCAN", "program": "dft", "known_error": "On alloys and other crystals with few anions or none in our tests, it missed measured formation enthalpies by 0.05 eV per atom and volumes by 1.5% on average. Its competing phases and elements may have used any of our builds. Put on one zero, their energies agreed within 0.13 meV per atom in nine of ten, but about one magnetic run in fifty ended in another state."}, "notes": ["The hull is built from a list of measured and predicted phases of these elements, in the same method. Most of those were relaxed by a learned potential and then loosely by DFT, which in a few left the potential's cell as it was.", "A label such as Li1 counts that element's sites, in the structure's order.", "The formation energy is relative to bcc Li, fcc Ce and grey Sn.", "r²SCAN leaves the 4f electron of trivalent Ce at the Fermi level, which can make an insulator a metal. A partly filled 4f shell has several states in r²SCAN, and a calculation can end in one that is up to 0.1 eV per atom above the lowest. r²SCAN puts grey tin, the reference for Sn, about 0.1 eV per atom too far below white tin, the metal (against the real difference in Mehl et al., arXiv:2010.07168). So a metal's formation energy can be about 0.1 eV too high for each Sn atom, as our fit to measured intermetallics also finds, with a wide scatter. That changes its energy above the hull only where elemental Sn is a competing phase.", "r²SCAN can give a metal moments that are too large, or that the real one lacks, and can choose the wrong order.", "The moment on Ce is the spin alone, without the orbital moment, which opposes the spin and is usually larger."], "caution": "Some of these results are doubtful; see the notes after them.", "values": {"formation_energy_eV_per_atom": -0.713, "energy_above_hull_meV_per_atom": 0, "cohesive_energy_eV_per_atom": 3.65, "band_gap_eV": 0.0, "states_at_fermi_level_per_eV_per_atom": 0.11, "unenhanced_sommerfeld_coefficient_mJ_per_K2_per_mol_of_atoms": 0.25, "density_g_per_cm3": 5.62, "volume_Å3_per_atom": 26.18, "magnetic_order": "ferrimagnetic", "kind_of_order_is_decided_in_this_method": false, "net_moment_μB_per_formula_unit": 0.26, "dimensions_of_bonding": 3, "is_polar": true, "nearest_neighbours_Å": {"Li–Sn": 2.77, "Li–Ce": 3.21}, "neighbours": {"Li1": "4 Sn (3 at 2.81 and 1 at 3.15 Å) and 6 Ce (3 at 3.26 and 3 at 3.65 Å)", "Li2": "4 Sn (1 at 2.77, 2 at 2.82 and 1 at 3.41 Å) and 6 Ce at 3.21 to 3.61 Å", "Ce1": "6 Li (3 at 3.21 and 3 at 3.61 Å), 6 Sn (3 at 3.29 and 3 at 3.51 Å) and 2 Ce at 3.95 Å", "Ce2": "6 Li at 3.26 to 3.65 Å, 6 Sn at 3.34 to 3.48 Å and 2 Ce at 3.97 Å", "Sn1": "4 Li (3 at 2.77 and 1 at 3.15 Å) and 6 Ce (3 at 3.34 and 3 at 3.48 Å)", "Sn2": "4 Li (1 at 2.81, 2 at 2.82 and 1 at 3.41 Å) and 6 Ce at 3.29 to 3.51 Å"}, "lowest_mixture_of_other_formulas": [{"formula": "Li4Ce3Sn4", "space_group": "Immm", "share_of_atoms": 0.48, "formation_energy_eV_per_atom": -0.7, "structure_is_from": "OQMD"}, {"formula": "Ce5Sn3", "space_group": "I4/mcm", "share_of_atoms": 0.324, "formation_energy_eV_per_atom": -0.749, "structure_is_from": "the Materials Project"}, {"formula": "Li17Sn4", "space_group": "F-43m", "share_of_atoms": 0.196, "formation_energy_eV_per_atom": -0.391, "structure_is_from": "the Materials Project"}], "energy_above_that_mixture_meV_per_atom": -58}, "measured": ["Measured on LiCeSn (F-43m): volume 26.97 Å³/atom (diffraction)."], "structure": {"cell": {"a": 9.588, "c": 7.892}, "sites": [["Li", "2b", "1/3", "2/3", 0], ["Li", "6c", 0.1669, 0.8331, 0.3728], ["Ce", "2a", 0, 0, 0.1667], ["Ce", "6c", 0.4876, 0.5124, 0.6705], ["Sn", "2b", "1/3", "2/3", 0.3991], ["Sn", "6c", 0.1667, 0.8333, 0.9404]], "relaxed_in": "r²SCAN", "before_relaxation": {"source": "a calculated one from the Materials Project", "space_group": "P6_3mc", "cell": {"a": 9.553, "c": 7.529}, "sites": [["Li", "2b", "1/3", "2/3", 0], ["Li", "6c", 0.1669, 0.8331, 0.383], ["Ce", "2a", 0, 0, 0.1727], ["Ce", "6c", 0.4881, 0.5119, 0.6749], ["Sn", "2b", "1/3", "2/3", 0.3998], ["Sn", "6c", 0.1668, 0.8332, 0.9413]]}}, "notes_on_the_results": {"notes": ["DFT reaches this structure both by itself and after a learned potential has taken the relaxation's first steps. No distortion of lower symmetry was looked for, except any that an order of spins or orbitals brings, so the crystal may be unstable against one.", "The states at the Fermi level are averaged over about 0.1 eV. Its bands overlap so little that this average may be what gives it most of them, so they and the Sommerfeld coefficient are only rough.", "Learned potentials relaxed some other structures of this formula and put them higher, and DFT didn't calculate them. The nearest is in space group F-43m, and is estimated to lie about 215 meV per atom higher.", "The relaxed crystal is itself among the listed phases, one from the Materials Project, and the Materials Project or the COD lists a sample in its space group.", "The magnetic order is undecided, since the lowest states are too close to rank with confidence.", "It has no gap, as the valence and conduction bands overlap, by at least 0.10 eV.", "Its bands and formation energy have no values with spin–orbit coupling, since the run with it ended with other moments than the run without, which may or may not be the coupling's doing. Those runs have no gap, with the coupling or without it."]}, "run_times": {"relaxation_and_ground_state": ["r²SCAN single point, 28 runs (spin-polarised): from 96 s (24 atoms, 80 k-points, light settings) to 47 min (48 atoms, 40 k-points, light settings) on 16 vCPUs (AMD EPYC), summing to 9.2 h.", "r²SCAN single point (24 atoms, 3×3×3 k-mesh, spin-polarised): 8.8 min on 4 vCPUs (AMD EPYC).", "r²SCAN single point, 2 runs (24 atoms, 189 k-points, spin-polarised): 84 min to 2.7 h each on 32 vCPUs.", "r²SCAN relaxation, with its SCF unconverged, 4 runs (24 atoms, spin-polarised): from 4.0 min (36 k-points) to 10 min (189 k-points) on 16 vCPUs (AMD EPYC), summing to 31 min.", "r²SCAN relaxation, 4 runs (24 atoms, spin-polarised): from 10 min (80 k-points, 6 steps) to 80 min (96 k-points, 17 steps) on 16 vCPUs (AMD EPYC), summing to 2.1 h.", "r²SCAN relaxation, 6 runs (24 atoms, 189 k-points, spin-polarised): from 19 min to 65 min (both of those: 5 steps) on 32 vCPUs (AMD EPYC), summing to 3.1 h.", "r²SCAN single point (24 atoms, 80 k-points, light settings): 29 s on 4 vCPUs (AMD EPYC).", "r²SCAN single point, 6 runs (24 atoms, spin-polarised): from 3.2 min (80 k-points, light settings) to 11 min (189 k-points) on 16 vCPUs (AMD EPYC), summing to 38 min.", "r²SCAN relaxation, 2 runs (24 atoms, 189 k-points, spin-polarised): 13 min (4 steps) and 13 min (5 steps) on 16 vCPUs (AMD EPYC).", "r²SCAN single point with band energies, 3 runs (24 atoms, 189 k-points, spin-polarised): from 7.5 min (bands at 34 k-points) to 9.8 min (bands at 86 k-points) on 16 vCPUs (AMD EPYC), summing to 27 min.", "r²SCAN single point with density of states (24 atoms, 36 k-points, 288-point k-mesh for the density of states, spin-polarised): 2.8 min on 16 vCPUs (AMD EPYC).", "r²SCAN+SOC single point with density of states, with its SCF unconverged, 2 runs (24 atoms, 36 k-points, 288-point k-mesh for the density of states): 2.3 to 2.7 h each on 16 vCPUs (AMD EPYC).", "r²SCAN+SOC single point with density of states (24 atoms, 36 k-points, 288-point k-mesh for the density of states): 4.5 h on 32 vCPUs (Intel Xeon).", "r²SCAN+SOC single point with band energies (24 atoms, 36 k-points, bands at 21 k-points): 9.7 min on 16 vCPUs (AMD EPYC).", "Together these used 673 vCPU-hours."]}}